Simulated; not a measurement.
{"formula": "NaGdCr2O8", "space_group": "I-4m2", "property": "magnetocrystalline anisotropy and orbital moments", "method": {"name": "r²SCAN with spin–orbit coupling, in the projected form, by second variation, and then self-consistently", "program": "dft", "known_error": "On insulators of Gd and Eu in our tests, the results that passed our checks missed the measured anisotropy by up to 0.4 meV for each such atom. r²SCAN has no unique form for spins that can tilt. On 60 random magnets with small cells, in the DFT code but with older PAW data and coarser k-meshes, the spin–orbit part in its multicollinear form, which we trust less, differed from the projected form's by a median of 21%, and had the other sign for 6."}, "notes": ["These values belong to the calculated collinear order, which may well not be the real one, and another order would have others.", "A half-filled f shell has next to no orbital moment, so its own anisotropy is small. In our tests on gadolinium and on compounds of it and of europium, the results that passed our checks missed the measured anisotropy by up to 0.4 meV for each such atom in insulators, in r²SCAN, and by up to 1.8 in metals, in PBEsol.", "The anisotropy is for 0 K, and includes the dipolar energy. We haven't tested the orbital moments against measurements.", "The remaining notes are on the crystal's structure and ground state.", "The gap in r²SCAN is typically 20 to 30% too narrow, by our tests.", "r²SCAN can choose the wrong magnetic order, or give one to a crystal that really has none."], "caution": "Some of these results are doubtful; see the notes after them.", "values": {"anisotropy_constant_MJ_per_m3": 0.046, "anisotropy_energy_meV_per_magnetic_atom": 0.046, "easy_axis": "c", "direction_is_clear_of_the_known_error": false, "spin_magnetisation_T": 0.5, "orbital_moments_μB": {"spins along c": {"Gd": 0.014}, "spins along a": {"Gd": 0.014}}}, "structure": {"cell": {"a": 7.203, "c": 6.23}, "sites": [["Na", "2a", 0, 0, 0], ["Gd", "2c", 0, 0.5, 0.25], ["Cr", "2b", 0, 0, 0.5], ["Cr", "2d", 0, 0.5, 0.75], ["O", "8i", 0.1841, 0, 0.6545], ["O", "8i", 0.3226, 0, 0.0849]], "relaxed_in": "r²SCAN", "starting_structure": "a calculated one, made by putting other elements into a structure from the Materials Project or the Crystallography Open Database and relaxing it with the learned potential PET-OMat"}, "ground_state": {"method": "r²SCAN", "program": "dft", "energy_above_hull_meV_per_atom": 0, "magnetic_order": "ferromagnetic", "kind_of_order_is_decided_in_this_method": false}, "notes_on_the_results": {"notes": ["Spin–orbit coupling is added to the collinear state by second variation, and then self-consistently. In r²SCAN the spin moments within atomic spheres are Gd 6.88 μB. Without spin–orbit coupling, and on a rough k-mesh, the gap is about 2.4 eV. With the coupling, the narrowest in the self-consistent runs is 2.44 eV.", "The easy axis comes out as c. Spins at right angles to it, along a, cost 0.046 meV per magnetic atom more, so K = 0.046 MJ/m³. K is less than semilocal functionals can miss by for half-filled f shells, so which direction is easier isn't settled.", "In meV per magnetic atom, the energy along a less that along c is made of +0.046 from spin–orbit coupling in second variation, −0.001 from making it self-consistent and +0.002 from the dipolar fields between the atoms (without a sample's shape). Half the change in each element's spin–orbit energy is Na +0.000, Gd +0.054, Cr +0.004, O −0.006. That splits what two elements cause together equally between them, and would add up to the first part if second order were exact.", "Orbital moments are means over a site's atoms, projected on orthogonalised (Löwdin) atomic orbitals, in second variation, and positive where parallel to the atom's spin.", "The anisotropy field 2|K|/M would be 0.227 T and the hardness 0.47, but no field, magnetic hardness or energy product is given as a value, since K's sign isn't settled.", "The dipolar part is summed over the spin density of the run without spin–orbit coupling. It leaves out each atom's field on itself, taking an atom to be all the points that lie nearest to it.", "In its projected form, r²SCAN sees the spin density only along the direction that is being tested, so a tilt of the spins away from that direction has no exchange field.", "The finest k-mesh has 512 points, with a smearing of 0.05 eV. The directions are compared by their free energies at that smearing. The PAW data and the cutoff, of 594 eV, are the defaults of the DFT code.", "The remaining notes are on the crystal's structure and ground state.", "The magnetic order is undecided, since the lowest states are too close to rank with confidence."]}, "run_times": {"this_property": ["r²SCAN single point (12 atoms, 4×4×4 k-mesh, spin-polarised): 22 s on 8 vCPUs (Intel Xeon).", "NumPy and SciPy, dipolar sum over the spin density: 12 s on 8 vCPUs (Intel Xeon).", "r²SCAN single point with force-theorem magnetic anisotropy, continued from the converged state (12 atoms, 4×4×4 k-mesh, 8×8×8 k-mesh for the non-self-consistent bands, spin-polarised): 3.1 min on 8 vCPUs (Intel Xeon).", "r²SCAN+SOC single point, 2 runs (12 atoms, 8×8×8 k-mesh, non-collinear): 4.5 to 8.4 min each on 8 vCPUs (Intel Xeon).", "Together these used 2.2 vCPU-hours."]}}